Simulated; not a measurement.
{"formula": "Tl2NiTiO6", "space_group": "C2/m", "property": "altermagnetism and spin splitting", "method": {"name": "r²SCAN+U (U = 2.4 eV on Ni and 1.4 eV on Ti)", "program": "dft", "known_error": "Its classing of a given order agreed with a second analysis for all 137 antiferromagnets in our tests, so it is as sure as the calculated order and structure."}, "notes": ["The values leave out spin–orbit coupling.", "The remaining notes are on the crystal's structure and ground state.", "In our tests on oxides of divalent Mn or Ni, the gap in r²SCAN with a U was mostly too narrow, by up to 1.8 eV.", "r²SCAN+U can choose the wrong magnetic order, or give one to a crystal that really has none."], "values": {"is_altermagnet": false, "largest_spin_moment_within_a_sphere_μB": 1.69}, "structure": {"cell": {"a": 9.496, "b": 5.526, "c": 5.32, "beta": 124.05}, "sites": [["Tl", "4i", 0.2474, 0, 0.7214], ["Ni", "2a", 0, 0, 0], ["Ti", "2d", 0, 0.5, 0.5], ["O", "4i", 0.2616, 0, 0.13], ["O", "8j", 0.0696, 0.2528, 0.326]], "relaxed_in": "r²SCAN+U (U = 2.4 eV on Ni and 1.4 eV on Ti)", "starting_structure": "a calculated one from the Alexandria database"}, "ground_state": {"method": "r²SCAN+U", "program": "dft", "energy_above_hull_meV_per_atom": 64, "magnetic_order": "antiferromagnetic"}, "notes_on_the_results": {"notes": ["In the calculated order, spins are opposed in all of the Ni–Ni pairs at 5.32 Å and in half at 5.49 Å. The real crystal's pattern can be another.", "It isn't an altermagnet, since a translation takes one spin's atoms to the other's, which makes the two spins' bands the same at every k-point. None of the orders that were searched is one.", "The remaining notes are on the crystal's structure and ground state.", "The crystal's relaxation began in space group C2 with 10 atoms in the primitive cell, and ended within 0.03 Å of the higher symmetry of space group C2/m."]}}